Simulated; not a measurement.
{"formula": "Nb5MoRu2", "space_group": "I4/mmm", "property": "electric field gradients and quadrupole couplings", "method": {"name": "r²SCAN", "program": "dft", "known_error": "In our tests on 74 crystals, 83 quadrupole couplings of various elements lay typically 10% from the measured ones, and within 25% four times in five, though small ones can be far off."}, "notes": ["The gradients are for atoms at rest. Vzz is the tensor's principal value of largest size. A coupling is the size of eQVzz/h, for the isotope's tabulated quadrupole moment Q (Stone, IAEA, INDC(NDS)-0833, 2021). A site's number counts its element's sites in the structure's order."], "caution": "Some of these results are doubtful; see the notes after them.", "values": {"sites": {"Nb1": {"Vzz_1e21_V_per_m2": -5.22, "asymmetry": 0.0, "Vzz_axis": "along c", "isotope": "93Nb", "quadrupole_coupling_size_MHz": 40.4, "highest_NQR_line_MHz": 6.74}, "Nb2": {"Vzz_1e21_V_per_m2": 2.05, "asymmetry": 0.87, "Vzz_axis": "towards a neighbouring Nb", "isotope": "93Nb", "quadrupole_coupling_size_MHz": 15.9, "highest_NQR_line_MHz": 2.47}, "Mo": {"Vzz_1e21_V_per_m2": -6.57, "asymmetry": 0.0, "isotope": "95Mo", "quadrupole_coupling_size_MHz": 3.5, "highest_NQR_line_MHz": 1.05}, "Ru": {"Vzz_1e21_V_per_m2": 7.7, "asymmetry": 0.36, "isotope": "101Ru", "quadrupole_coupling_size_MHz": 85.7, "highest_NQR_line_MHz": 25.1}}}, "structure": {"cell": {"a": 6.415, "c": 6.39}, "sites": [["Nb", "2a", 0, 0, 0], ["Nb", "8f", 0.25, 0.25, 0.25], ["Mo", "2b", 0, 0, 0.5], ["Ru", "4c", 0, 0.5, 0]], "relaxed_in": "r²SCAN", "starting_structure": "a calculated one from the Alexandria database"}, "ground_state": {"method": "r²SCAN", "program": "dft", "energy_above_hull_meV_per_atom": 3, "magnetic_order": "none"}, "notes_on_the_results": {"notes": ["By Löwdin's projections, Nb1's d orbitals hold 4.47 electrons, and dxy + dx²−y² − (dxz + dyz)/2 − dz² is −0.01, with z along the axis of Vzz; Nb2's d orbitals hold 4.19 electrons, and dxy + dx²−y² − (dxz + dyz)/2 − dz² is −0.18, with z along the axis of Vzz. These counts move charge from anions to cations, so they compare only between sites with like neighbours, and to about 0.03 electron. A positive imbalance makes Vzz more positive, but uneven p orbitals, which aren't counted, often outweigh it.", "At Mo and Ru, a coarser mesh of k-points may change the gradient by up to a quarter, or by 0.04 × 10²¹ V/m² where it is small.", "Where the asymmetry is near 1, Vzz's sign and axis say little."]}, "run_times": {"this_property": ["r²SCAN single point with electric field gradients (8 atoms, 2,916 k-points): 11 s on 16 vCPUs (AMD EPYC).", "r²SCAN single point with electric field gradients (8 atoms, 1,372 k-points): 21 s on 4 vCPUs (AMD EPYC).", "r²SCAN single point (8 atoms, 9×9×9 k-mesh): 21 s on 4 vCPUs (AMD EPYC).", "Together these used 5.7 vCPU-minutes."]}}